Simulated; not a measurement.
{"formula": "TaTe2", "space_group": "R-3m", "property": "Bader charges", "method": {"name": "r²SCAN+rVV10, with Bader's analysis of the density", "program": "our DFT code", "known_error": "In our tests on over 100 crystals, our DFT code's and VASP's mean charges of an element differed by 0.01 e in the median, and by about 0.3 e at most, in perchlorates, where our DFT code's match a calculation with all the electrons."}, "notes": ["A Bader charge is not an oxidation state: in a salt it's usually smaller, and in an alloy it also counts how the atoms share the space.", "Our own script averages the atoms' charges, and gives any maximum of the density on a bond between two like atoms of a non-metal or metalloid to those atoms.", "Electrons between the atoms, as in an electride, count as an atom's unless the density has a maximum there.", "The values leave out spin–orbit coupling."], "structure": {"cell": {"a": 3.687, "c": 21.109}, "sites": [["Ta", "3a", 0, 0, 0], ["Te", "6c", 0, 0, 0.2479]], "relaxed_in": "r²SCAN+rVV10", "starting_structure": "a calculated one from the Alexandria database"}, "values": {"mean_charges_e": {"Ta": 1.31, "Te": -0.66}, "mean_basin_volumes_Å3": {"Ta": 15.7, "Te": 33.6}}, "ground_state": {"method": "r²SCAN+rVV10", "program": "our DFT code", "energy_above_hull_meV_per_atom": 41, "magnetic_order": "none"}, "notes_on_the_results": {"notes": ["The remaining notes are on the crystal's structure and ground state.", "The crystal lies 41 meV per atom above another structure of this formula, one from the Materials Project in space group C2/m."]}, "run_times": {"this_property": ["Our DFT code, r²SCAN+rVV10 single point with Bader charges (3 atoms, 2,916 k-points): 21 s on 4 vCPUs (AMD EPYC)."]}}